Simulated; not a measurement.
{"formula": "Ca2GeS4", "space_group": "Ama2", "property": "electric field gradients and quadrupole couplings", "method": {"name": "r²SCAN", "program": "dft", "known_error": "In our tests on 74 crystals, 83 quadrupole couplings of various elements lay typically 10% from the measured ones, and within 25% four times in five, though small ones can be far off."}, "notes": ["The gradients are for atoms at rest. Vzz is the tensor's principal value of largest size. A coupling is the size of eQVzz/h, for the isotope's tabulated quadrupole moment Q (Stone, IAEA, INDC(NDS)-0833, 2021). A site's number counts its element's sites in the structure's order.", "The remaining notes are on the crystal's structure and ground state.", "The gap in r²SCAN is typically 20 to 30% too narrow, by our tests."], "caution": "The crystal's structure or ground state is in some doubt; see the notes after the results.", "values": {"sites": {"Ca1": {"Vzz_1e21_V_per_m2": -2.7, "asymmetry": 0.03, "isotope": "43Ca", "quadrupole_coupling_size_MHz": 2.66, "highest_NQR_line_MHz": 0.57}, "Ca2": {"Vzz_1e21_V_per_m2": -3.69, "asymmetry": 0.14, "isotope": "43Ca", "quadrupole_coupling_size_MHz": 3.64, "highest_NQR_line_MHz": 0.778}, "Ge": {"Vzz_1e21_V_per_m2": 1.97, "asymmetry": 0.17, "isotope": "73Ge", "quadrupole_coupling_size_MHz": 9.33, "highest_NQR_line_MHz": 1.55}, "S1": {"Vzz_1e21_V_per_m2": 14.2, "asymmetry": 0.05, "Vzz_axis": "towards a neighbouring Ge", "isotope": "33S", "quadrupole_coupling_size_MHz": 23.8, "highest_NQR_line_MHz": 11.9}, "S2": {"Vzz_1e21_V_per_m2": 13.6, "asymmetry": 0.24, "Vzz_axis": "towards a neighbouring Ge", "isotope": "33S", "quadrupole_coupling_size_MHz": 22.7, "highest_NQR_line_MHz": 11.5}, "S3": {"Vzz_1e21_V_per_m2": 14.0, "asymmetry": 0.14, "Vzz_axis": "towards a neighbouring Ge", "isotope": "33S", "quadrupole_coupling_size_MHz": 23.5, "highest_NQR_line_MHz": 11.8}}}, "structure": {"cell": {"a": 9.551, "b": 9.92, "c": 6.875}, "sites": [["Ca", "4a", 0, 0, 0], ["Ca", "4b", 0.25, 0.1893, 0.4501], ["Ge", "4b", 0.25, 0.2717, 0.9642], ["S", "4b", 0.25, 0.0736, 0.809], ["S", "4b", 0.25, 0.4321, 0.7389], ["S", "8c", 0.0621, 0.2716, 0.152]], "relaxed_in": "r²SCAN", "starting_structure": "a calculated one from the Open Quantum Materials Database"}, "ground_state": {"method": "r²SCAN", "program": "dft", "energy_above_hull_meV_per_atom": 40, "magnetic_order": "none"}, "notes_on_the_results": {"notes": ["By Löwdin's projections, S1's p orbital along the axis of Vzz holds 1.34 electrons, and the two across it 1.71 each on average; S2's p orbital along the axis of Vzz holds 1.32 electrons, and the two across it 1.73 each on average; S3's p orbital along the axis of Vzz holds 1.32 electrons, and the two across it 1.72 each on average. These counts move charge from anions to cations, so they compare only between sites with like neighbours, and to about 0.03 electron. In our tests such counts followed large changes of a gradient, but not always those of about 10%.", "The remaining notes are on the crystal's structure and ground state.", "The crystal lies 40 meV per atom above another structure of this formula, one from the Materials Project in space group Pnma."]}, "run_times": {"this_property": ["r²SCAN single point with electric field gradients (14 atoms, 144 k-points): 23 s on 4 vCPUs (AMD EPYC).", "r²SCAN single point (14 atoms, 144 k-points): 39 s on 4 vCPUs (AMD EPYC).", "Together these used 4.1 vCPU-minutes."]}}